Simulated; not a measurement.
{"formula": "Sr2LaF8", "space_group": "Immm", "property": "phonon spectrum", "method": {"name": "harmonic phonons by finite displacements in r²SCAN", "program": "The DFT code for the forces and phonopy 4.13 for the interpolation, with our own scripts for the force constants and sums", "known_error": "In our tests of r²SCAN on magnetic insulators, mostly with a U, the highest optical frequency at Γ, without any longitudinal shift, was typically 1% from the measured one and at worst 35% (17 crystals), and the entropy, which lacks the spins' part, up to 22% too low (4)."}, "notes": ["The force constants are from frozen waves at 5 distinct wavevectors, on a superlattice that is at least 8 Å across.", "The LO–TO splitting is from Born charges and ε∞ found by perturbation theory with PBEsol, on the crystal as relaxed in PBEsol, so the longitudinal modes and the highest frequency are less sure than the rest.", "On a superlattice under 10 Å across the displacements may be off by 5% or more, since it has few of the long waves on which they rest.", "The sums over the modes are given whether or not the crystal survives to each temperature, and leave out anharmonicity, thermal expansion and the spins' part.", "An instability between the calculated wavevectors could be missed, as could a weak one to a uniform strain.", "The Debye temperature is that of a Debye spectrum with the same mean frequency, and can lie far from the usual one, which rests on the sound waves.", "The dispersion's lines are in the reciprocal axes of the conventional cell, and run from Γ up to the wave that doubles the primitive cell. A point with * is interpolated, which is least sure for the lowest branches, and can make a real mode imaginary. At ζ = 0 the longitudinal modes have their shift for that direction. On a superlattice under 10 Å across, a low mode with * can be off by half or more, as one was in our test of HfVGe.", "Wavevectors q are in the reciprocal axes of the conventional cell.", "The remaining notes are on the crystal's structure and ground state.", "Where the moments lie on non-metals, the gap in r²SCAN can be far narrower than a hybrid functional's.", "r²SCAN can choose the wrong magnetic order, or give one to a crystal that really has none."], "caution": "The crystal's structure or ground state is in some doubt; see the notes after the results.", "values": {"has_imaginary_modes": false, "highest_frequency_cm-1": 404, "optical_frequencies_at_gamma_cm-1": [83, 95, 96, 103, 114, 123, 138, 151, 158, 187, 200, 200, 202, 207, 219, 222, 233, 250, 265, 268, 269, 275, 286, 286, 296, 326, 330, 340, 346, 394], "frequencies_at_zone_boundary_cm-1": {"q = (1/2, 1/2, 0)": [33, 72, 87, 92, 115, 118, 121, 139, 144, 151, 153, 160, 179, 184, 187, 187, 198, 226, 227, 238, 240, 249, 260, 262, 285, 290, 304, 309, 317, 321, 356, 396, 398], "q = (0, 0, 1)": [33, 69, 70, 71, 80, 98, 102, 114, 128, 136, 155, 162, 171, 191, 206, 209, 211, 214, 240, 247, 259, 271, 277, 280, 280, 290, 303, 319, 333, 334, 349, 354, 404], "q = (0, 1/2, 1/2)": [61, 73, 75, 81, 84, 94, 111, 126, 128, 134, 151, 158, 187, 198, 208, 210, 216, 230, 232, 239, 242, 246, 279, 284, 285, 289, 291, 296, 331, 339, 350, 350, 398], "q = (1/2, 0, 1/2)": [72, 73, 74, 96, 101, 118, 120, 128, 133, 147, 157, 174, 179, 187, 206, 212, 223, 224, 224, 230, 233, 241, 242, 249, 273, 287, 317, 319, 325, 341, 350, 382, 403]}, "dispersion_cm-1": {"(ζ, 0, 0)": {"ζ = 0": [0, 0, 0, 88, 95, 96, 103, 114, 138, 143, 151, 158, 187, 200, 200, 202, 219, 222, 233, 250, 265, 268, 269, 275, 286, 287, 296, 323, 330, 340, 346, 370, 394], "ζ = 1/2*": [69, 83, 83, 84, 90, 117, 118, 135, 139, 151, 162, 168, 177, 182, 213, 217, 217, 225, 228, 229, 230, 237, 243, 249, 276, 285, 317, 318, 324, 345, 349, 381, 403], "ζ = 1": [33, 69, 70, 71, 80, 98, 102, 114, 128, 136, 155, 162, 171, 191, 206, 209, 211, 214, 240, 247, 259, 271, 277, 280, 280, 290, 303, 319, 333, 334, 349, 354, 404]}, "(0, ζ, 0)": {"ζ = 0": [0, 0, 0, 83, 95, 96, 109, 123, 127, 138, 151, 158, 199, 200, 200, 202, 207, 219, 233, 250, 265, 268, 269, 275, 275, 287, 296, 296, 326, 330, 340, 346, 394], "ζ = 1/2*": [61, 67, 75, 82, 84, 92, 112, 118, 126, 144, 151, 162, 184, 208, 208, 211, 216, 219, 237, 237, 238, 247, 279, 285, 287, 287, 292, 295, 331, 339, 344, 356, 397], "ζ = 1": [33, 69, 70, 71, 80, 98, 102, 114, 128, 136, 155, 162, 171, 191, 206, 209, 211, 214, 240, 247, 259, 271, 277, 280, 280, 290, 303, 319, 333, 334, 349, 354, 404]}, "(0, 0, ζ)": {"ζ = 0": [0, 0, 0, 83, 96, 102, 103, 114, 123, 138, 151, 158, 187, 200, 202, 207, 219, 222, 233, 243, 265, 268, 269, 274, 286, 287, 296, 326, 330, 340, 342, 357, 394], "ζ = 1/2*": [21, 35, 61, 77, 97, 98, 103, 109, 125, 135, 153, 156, 176, 198, 208, 209, 217, 221, 227, 254, 259, 272, 272, 273, 285, 294, 295, 323, 328, 338, 346, 356, 399], "ζ = 1": [33, 69, 70, 71, 80, 98, 102, 114, 128, 136, 155, 162, 171, 191, 206, 209, 211, 214, 240, 247, 259, 271, 277, 280, 280, 290, 303, 319, 333, 334, 349, 354, 404]}}, "density_of_states": {"bin_width_cm-1": 25, "percent_of_modes": [0, 1, 5, 8, 7, 8, 7, 7, 9, 11, 7, 8, 7, 6, 3, 4, 0]}, "mean_frequency_cm-1": 212, "mean_frequency_by_element_cm-1": {"Sr": 138, "La": 120, "F": 242}, "debye_temperature_of_the_mean_frequency_K": 407, "widest_gap_cm-1": 0, "zero_point_energy_meV_per_atom": 39.4, "vibrational_free_energy_meV_per_atom": {"50 K": 39, "100 K": 36, "200 K": 21, "298 K": -4, "600 K": -122, "1000 K": -337}, "vibrational_entropy_J_per_K_mol_atoms": {"50 K": 2.4, "100 K": 8.4, "200 K": 20.0, "298 K": 28.6, "600 K": 45.1, "1000 K": 57.7}, "isochoric_heat_capacity_J_per_K_mol_atoms": {"50 K": 5.0, "100 K": 12.8, "200 K": 20.2, "298 K": 22.6, "600 K": 24.3, "1000 K": 24.7}, "isochoric_specific_heat_at_298_K_J_per_g_K": 0.533, "mean_on_site_force_constant_N_per_m": {"Sr": 120, "La": 152, "F": 73}, "rms_displacement_along_one_axis_at_298_K_Å": {"Sr": 0.091, "La": 0.089, "F": 0.117}, "rms_displacement_along_one_axis_at_0_K_Å": {"Sr": 0.041, "La": 0.036, "F": 0.067}, "rms_displacement_by_axis_at_298_K_Å": {"Sr": {"a": 0.089, "b": 0.095, "c": 0.089}, "La": {"a": 0.081, "b": 0.104, "c": 0.08}, "F": {"a": 0.125, "b": 0.111, "c": 0.116}}}, "structure": {"cell": {"a": 4.076, "b": 6.133, "c": 12.227}, "sites": [["Sr", "4i", 0, 0, 0.3119], ["La", "2a", 0, 0, 0], ["F", "4h", 0, 0.164, 0.5], ["F", "4j", 0.5, 0, 0.1148], ["F", "8l", 0, 0.2655, 0.1575]], "relaxed_in": "r²SCAN", "starting_structure": "a calculated one from the Alexandria database"}, "ground_state": {"method": "r²SCAN", "program": "dft", "energy_above_hull_meV_per_atom": 57, "magnetic_order": "ferromagnetic", "kind_of_order_is_decided_in_this_method": false}, "notes_on_the_results": {"notes": ["The optical frequencies at Γ are without the shift of the longitudinal modes, which takes none above the highest.", "The zone's boundary is listed only where a wave doubles the cell. The softest mode there has 51% of its kinetic energy on La and 46% on F. F moves furthest.", "The spectrum has no gap wider than 6 cm⁻¹.", "The forces are those of its calculated ferromagnetic order at 0 K.", "The remaining notes are on the crystal's structure and ground state.", "The magnetic order is undecided, since the lowest states are too close to rank with confidence."]}, "run_times": {"this_property": ["r²SCAN single point (11 atoms, 192 k-points, spin-polarised): 20 s on 4 vCPUs (Intel Xeon).", "r²SCAN single point, 51 runs (spin-polarised): from 13 s (11 atoms, 192 k-points) to 55 s (22 atoms, 96 k-points) on 16 vCPUs, summing to 28 min.", "PBEsol single point, 3 runs (11 atoms, spin-polarised): from 6 s (72 k-points) to 15 s (360 k-points) on 4 vCPUs (Intel Xeon), summing to 34 s.", "PBEsol relaxation (11 atoms, 128 k-points, spin-polarised, 7 steps): 10 s on 16 vCPUs (Intel Xeon).", "PBEsol single point with band energies (11 atoms, 243 k-points, bands at 166 k-points, spin-polarised): 18 s on 16 vCPUs (Intel Xeon).", "PBEsol single point with band energies (11 atoms, 243 k-points, bands at 21 k-points, spin-polarised): 19 s on 4 vCPUs (Intel Xeon).", "PBEsol DFPT permittivity and Born charges with their ground state (11 atoms, 243 k-points, further k-points of its own for the field's response, spin-polarised): 68 s on 16 vCPUs (Intel Xeon).", "phonopy, phonon spectrum and thermal properties from given force constants (11 atoms): 13 s on 4 vCPUs (Intel Xeon).", "phonopy, phonon density of states from given force constants (11 atoms): 7 s on 4 vCPUs (Intel Xeon).", "phonopy, phonon dispersion from given force constants (11 atoms): 1 s on 4 vCPUs (Intel Xeon).", "Together these used 8.1 vCPU-hours."]}}